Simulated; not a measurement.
{"formula": "YCrTaO6", "space_group": "P-31c", "property": "phonon spectrum", "method": {"name": "harmonic phonons by finite displacements in r²SCAN+U", "program": "Our DFT code for the forces and phonopy 4.13 for the interpolation, with our own scripts for the force constants and sums", "known_error": "In our tests of r²SCAN, 11 of 136 crystals with a measured structure had an imaginary mode, and in 7 crystals whose lowest mode was at 20i to 73i cm⁻¹, VASP's lay within 9 cm⁻¹ of it."}, "notes": ["The force constants are from frozen waves at 4 distinct wavevectors, on a superlattice that is at least 10 Å across.", "The LO–TO splitting is from Born charges and ε∞ found by perturbation theory in our DFT code with PBEsol+U, on the crystal as relaxed in PBEsol+U, with a U of 2.8 eV on Cr, so the longitudinal modes and the highest frequency are less sure than the rest.", "The zone's boundary is listed only where a wave doubles the cell.", "The dispersion's lines are in the reciprocal axes of the conventional cell, and run from Γ up to the wave that doubles the primitive cell. A point with * is interpolated, which is least sure for the lowest branches, and can make a real mode imaginary. At ζ = 0 the longitudinal modes have their shift for that direction.", "A negative frequency is an imaginary one.", "The values leave out spin–orbit coupling.", "The remaining notes are on the crystal's structure and ground state.", "r²SCAN+U can choose the wrong magnetic order, or give one to a crystal that really has none."], "caution": "Some of these results are doubtful; see the notes after them.", "values": {"has_imaginary_modes": true, "most_imaginary_frequency_cm-1": -308, "most_imaginary_at": "M", "highest_frequency_cm-1": 760, "optical_frequencies_at_gamma_cm-1": [-242, -242, 49, 49, 70, 83, 138, 138, 141, 141, 146, 171, 178, 178, 216, 216, 233, 252, 252, 272, 272, 299, 299, 301, 329, 335, 369, 369, 370, 386, 386, 423, 423, 442, 442, 457, 460, 526, 555, 555, 571, 571, 594, 594, 617, 617, 641, 653, 711, 755, 759], "frequencies_at_zone_boundary_cm-1": {"M": [-308, -227, 53, 68, 68, 84, 86, 117, 119, 128, 134, 146, 175, 180, 186, 190, 224, 227, 237, 242, 250, 270, 282, 292, 307, 311, 316, 327, 334, 338, 359, 400, 401, 406, 415, 420, 473, 475, 518, 526, 531, 544, 563, 578, 584, 605, 606, 607, 648, 652, 690, 698, 756, 757], "L": [-265, -265, 50, 50, 85, 85, 100, 100, 130, 130, 145, 145, 162, 162, 190, 190, 224, 224, 251, 251, 258, 258, 287, 287, 300, 300, 322, 322, 340, 340, 382, 382, 403, 403, 419, 419, 472, 472, 520, 520, 536, 536, 578, 578, 588, 588, 610, 610, 649, 649, 693, 693, 756, 756], "A": [-145, -145, -145, -145, 64, 64, 64, 64, 70, 70, 103, 103, 170, 170, 170, 170, 229, 229, 237, 237, 237, 237, 284, 284, 284, 284, 313, 313, 360, 360, 376, 376, 376, 376, 434, 434, 434, 434, 464, 464, 561, 561, 561, 561, 608, 608, 608, 608, 645, 645, 700, 700, 757, 757]}, "dispersion_cm-1": {"(ζ, 0, 0)": {"ζ = 0": [-242, -235, 0, 0, 0, 49, 49, 70, 83, 138, 138, 141, 142, 145, 171, 178, 190, 216, 217, 233, 252, 252, 272, 299, 299, 301, 329, 335, 351, 369, 370, 373, 386, 386, 423, 442, 442, 457, 460, 526, 543, 555, 571, 571, 592, 594, 617, 617, 641, 653, 684, 711, 755, 759], "ζ = 1/4*": [-264, -177, -152, 54, 65, 69, 72, 94, 121, 124, 135, 138, 163, 169, 186, 188, 205, 224, 232, 239, 248, 261, 269, 272, 311, 318, 329, 331, 343, 351, 363, 388, 389, 397, 418, 421, 467, 478, 484, 526, 534, 553, 563, 573, 590, 591, 611, 614, 645, 653, 695, 699, 754, 760], "ζ = 1/2": [-308, -227, 53, 68, 68, 84, 86, 117, 119, 128, 134, 146, 175, 180, 186, 190, 224, 227, 237, 242, 250, 270, 282, 292, 307, 311, 316, 327, 334, 338, 359, 400, 401, 406, 415, 420, 473, 475, 518, 526, 531, 544, 563, 578, 584, 605, 606, 607, 648, 652, 690, 698, 756, 757]}, "(ζ, ζ, 0)": {"ζ = 0": [-242, -235, 0, 0, 0, 49, 49, 70, 83, 138, 138, 141, 142, 145, 171, 178, 190, 216, 217, 233, 252, 252, 272, 299, 299, 301, 329, 335, 351, 369, 370, 373, 386, 386, 423, 442, 442, 457, 460, 526, 543, 555, 571, 571, 592, 594, 617, 617, 641, 653, 684, 711, 755, 759], "ζ = 1/3*": [-275, -275, -103, 55, 90, 90, 109, 109, 129, 129, 141, 157, 157, 165, 196, 196, 210, 216, 269, 269, 276, 276, 293, 300, 300, 306, 306, 320, 342, 351, 363, 387, 402, 402, 421, 431, 461, 461, 505, 505, 556, 556, 566, 568, 568, 587, 615, 615, 657, 657, 692, 695, 755, 755], "ζ = 1/2": [-308, -227, 53, 68, 68, 84, 86, 117, 119, 128, 134, 146, 175, 180, 186, 190, 224, 227, 237, 242, 250, 270, 282, 292, 307, 311, 316, 327, 334, 338, 359, 400, 401, 406, 415, 420, 473, 475, 518, 526, 531, 544, 563, 578, 584, 605, 606, 607, 648, 652, 690, 698, 756, 757]}, "(0, 0, ζ)": {"ζ = 0": [-242, -242, 0, 0, 0, 49, 49, 70, 84, 138, 138, 141, 141, 145, 178, 178, 213, 216, 216, 233, 252, 252, 272, 272, 299, 299, 315, 329, 335, 369, 369, 370, 386, 386, 423, 423, 442, 442, 460, 467, 555, 555, 571, 571, 594, 594, 617, 617, 641, 653, 667, 711, 755, 759], "ζ = 1/4*": [-216, -216, -48, -48, 38, 38, 47, 71, 86, 100, 100, 132, 159, 159, 176, 176, 218, 223, 223, 234, 247, 247, 275, 275, 295, 295, 314, 319, 347, 368, 371, 371, 382, 382, 426, 426, 439, 439, 461, 466, 557, 557, 567, 567, 599, 599, 615, 615, 642, 649, 681, 710, 755, 759], "ζ = 1/2": [-145, -145, -145, -145, 64, 64, 64, 64, 70, 70, 103, 103, 170, 170, 170, 170, 229, 229, 237, 237, 237, 237, 284, 284, 284, 284, 313, 313, 360, 360, 376, 376, 376, 376, 434, 434, 434, 434, 464, 464, 561, 561, 561, 561, 608, 608, 608, 608, 645, 645, 700, 700, 757, 757]}}, "density_of_states": {"bin_width_cm-1": 40, "percent_of_modes": [1, 3, 6, 7, 6, 6, 7, 7, 7, 6, 5, 4, 3, 4, 7, 4, 4, 4, 4], "percent_imaginary": 6.2}, "mean_frequency_cm-1": null, "zero_point_energy_meV_per_atom": null, "vibrational_entropy_J_per_K_mol_atoms": null, "isochoric_heat_capacity_J_per_K_mol_atoms": null}, "structure": {"cell": {"a": 5.099, "c": 9.709}, "sites": [["Y", "2b", 0, 0, 0], ["Cr", "2c", "1/3", "2/3", 0.25], ["Ta", "2d", "2/3", "1/3", 0.25], ["O", "12i", 0.0097, 0.366, 0.1404]], "relaxed_in": "r²SCAN+U (U = 1 eV on Cr)", "starting_structure": "a calculated one from the Open Quantum Materials Database"}, "ground_state": {"method": "r²SCAN+U", "program": "our DFT code", "energy_above_hull_meV_per_atom": 84, "magnetic_order": "ferromagnetic"}, "notes_on_the_results": {"notes": ["Those differ slightly, which adds to the error of any difference between the runs, and can by itself fail a check.", "There are imaginary modes at 4 of the 4 wavevectors that were calculated. The lowest calculated mode is 308i cm⁻¹ at M. It has 71% of its kinetic energy on O and 21% on Ta. O moves furthest. So the crystal, as calculated, would distort at 0 K.", "The optical frequencies at Γ are without the shift of the longitudinal modes, which takes none above the highest.", "The sums over the modes don't count as values, since they need every mode to be real. With every imaginary mode, which is 6.2% of all, taken as a real one of the same size, the sums over the zone give a mean frequency of 358 cm⁻¹, a zero-point energy of 66.6 meV per atom, and at 298 K an entropy of 19.8 and a heat capacity of 19.0 J/(K·mol of atoms). The lowest gap in the spectrum runs from 620 to 641 cm⁻¹.", "The forces are those of its calculated ferromagnetic order at 0 K.", "The remaining notes are on the crystal's structure and ground state.", "In our tests on oxides of tetravalent or pentavalent Cr, so narrow a gap in r²SCAN with a U was typically a quarter of HSE06's. So it may be several times too narrow, though the only one that we could set against measurement was too wide."]}, "run_times": {"this_property": ["Our DFT code, r²SCAN+U single point, 48 runs (spin-polarised): from 17 s (18 atoms, 384 k-points) to 5.7 min (36 atoms, 192 k-points) on 16 vCPUs, summing to 2.9 h.", "Our DFT code, PBEsol+U single point, 9 runs (18 atoms, spin-polarised): from 7 s (32 k-points, light settings) to 25 s (48 k-points) on 4 vCPUs (AMD EPYC), summing to 2.1 min.", "Our DFT code, PBEsol+U search for the lowest filling of the orbitals, 2 runs (18 atoms, 12 k-points, spin-polarised, light settings): 5 to 65 s each on 4 vCPUs (AMD EPYC).", "Our DFT code, PBEsol+U single point, 2 runs (18 atoms, spin-polarised): 13 s (32 k-points, light settings) and 23 s (48 k-points) on 4 vCPUs (AMD EPYC).", "Our DFT code, PBEsol+U relaxation (18 atoms, 108 k-points, spin-polarised, 5 steps): 14 s on 16 vCPUs (AMD EPYC).", "Our DFT code, PBEsol+U single point with band energies, 2 runs (18 atoms, 256 k-points, spin-polarised): 13 s (bands at 15 k-points) and 14 s (bands at 74 k-points) on 16 vCPUs (AMD EPYC).", "Our DFT code, PBEsol+U DFPT permittivity and Born charges with their ground state (18 atoms, 256 k-points, further k-points of its own for the field's response, spin-polarised): 86 s on 16 vCPUs (AMD EPYC).", "phonopy, phonon spectrum and thermal properties from given force constants (18 atoms): 6 s on 4 vCPUs (AMD EPYC).", "phonopy, phonon density of states from given force constants (18 atoms): 3 s on 4 vCPUs (AMD EPYC).", "phonopy, phonon dispersion from given force constants (18 atoms): 2 s on 4 vCPUs (AMD EPYC).", "Together these used 47 vCPU-hours."]}}